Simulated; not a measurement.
{"material": "amorphous Si₅₅Mg₄₅ oxide", "nominal_atomic_percent": {"Mg": 17.65, "O": 60.78, "Si": 21.57}, "how_its_cells_were_made": "The learned potential PET-MAD-S 1.6 cooled 6 melts of about 102 atoms (starting temperature 3500 to 4200 K) at 78 to 93 K/ps, with its pressure corrected to DFT's, to 45% of their starting temperature, and then to 300 K in a few ps. VASP, in r²SCAN+rVV10 without spin, then relaxed each glass's atoms and volume at 0 K. Springs kept the hot anions from pairing. So fast a quench leaves more disorder than a real glass has, and the composition may really crystallise or unmix.", "cells": 6, "density": {"method": "The volume that VASP's r²SCAN+rVV10 gave after the learned potential's quench.", "known_error": "It was 4% from the measured density (root mean square) in 45 oxide glasses and dense films.", "g_per_cm3": 2.67}, "thermal_conductivity": {"method": "Calculated by the harmonic theory of Allen and Feldman, in r²SCAN+rVV10 without spin, by our plane-wave PAW DFT code. That relaxed each cell's atoms again at its volume, to 0.003 eV/Å, and found its force constants by perturbation theory, at 500 eV and Γ. They were interpolated to 4×4×4 wavevectors, with the long-ranged forces of the Born charges. A mode's diffusivity sums its couplings to the others by the heat flux, and we gave that sum's delta function a Gaussian's standard deviation of 1.4 meV, which is four spacings of the lower half of the modes. The modes have Bose–Einstein statistics, and the structure is frozen at every temperature. Anharmonicity, the long free paths of sound waves, any electrons' heat and a film's interfaces are left out.", "known_error": "It usually reads low, and it failed its check on films. For about 55 bulk oxide glasses at room temperature, it gave a median 0.8 of the measured value, and 0.65 to 1.1 for eight in ten. About a quarter of those were measured as diffusivities, which we multiplied by our own heat capacities. For 19 oxide and nitride films the median was 0.8 too, but that range was 0.5 to 1.6, and it predicted the changes between one laboratory's films no better than assuming none. In–Zn and In–Ga–Zn oxides read 0.45 to 0.75, and no oxide of Hf or Zr could be checked. Other temperatures are nearly unchecked, and the cold values can be much lower still, as Si₃N₄'s was at 100 K.", "numerical_tests": "In tests on three to fourteen oxide cells each, other k-points, a higher cutoff or HSE06 moved the value at 300 K by under 2%. Twice the atoms moved Al₂O₃'s by 2%, and SiO₂'s by −1 ± 8%. VASP's force constants, with our own sum, agreed within 3% in two cells.", "cautions": ["Some of these results are doubtful; see the notes after them."], "at_300_k_w_per_m_k": 1.04, "its_standard_error_over_the_cells": 0.01, "by_cell_at_300_k_w_per_m_k": {"1": 1.03, "2": 1.07, "3": 1.06, "4": 1.0, "5": 0.992, "6": 1.06}, "thermal_diffusivity_at_300_k_mm2_per_s": 0.487, "by_temperature_w_per_m_k": {"100 K": 0.489, "150 K": 0.708, "200 K": 0.858, "250 K": 0.961, "300 K": 1.04, "400 K": 1.13, "500 K": 1.19, "600 K": 1.23}, "notes_on_the_results": {"cautions": ["In cell 5, some interpolated modes away from Γ are imaginary, and are left out."]}}, "minimum_thermal_conductivity": {"method": "Cahill and Pohl's formula, for comparison, with the speeds of sound from Voigt's averages of VASP's r²SCAN+rVV10 elastic constants. For those a learned potential proposed how the ions follow a strain.", "known_error": "For about 75 oxides and nitrides, the value at 300 K was a median 1.0 times the measured one, and 0.7 to 1.6 for eight in ten. Such cells' Young's moduli average about a fifth under the measured ones, so the speeds are probably a tenth low.", "longitudinal_and_transverse_speeds_km_per_s": [6.44, 3.56], "at_300_k_w_per_m_k": 1.2, "at_high_temperature_w_per_m_k": 1.4}, "thermodynamics": {"method": "Our harmonic sums over the same r²SCAN+rVV10 modes of our DFT code, at constant volume.", "known_error": "They weren't checked against measurements. They leave out anharmonicity, expansion, the glass transition and the configurational entropy.", "heat_capacity_j_per_g_k": {"100 K": 0.276, "150 K": 0.45, "200 K": 0.592, "250 K": 0.706, "300 K": 0.798, "400 K": 0.931, "500 K": 1.02, "600 K": 1.07}, "vibrational_entropy_at_300_k_j_per_k_and_mole_of_atoms": 14.8, "zero_point_energy_mev_per_atom": 92.9}, "vibrations": {"method": "Our sums over the same harmonic r²SCAN+rVV10 modes and Allen–Feldman diffusivities of our DFT code, with the cells pooled. A participation ratio is 1 where all atoms share a mode's energy equally.", "known_error": "They weren't checked against measurements. In four cells of various glasses, VASP's wavenumbers agreed within about 5 cm⁻¹ (root mean square). So small a cell describes the lowest band poorly, and overstates a localised mode's participation ratio.", "columns": ["per cent of the modes", "their mean diffusivity in mm²/s", "per cent of the conductivity at 300 K", "their mean participation ratio at Γ", "per cent of the infrared intensity at Γ, by the Born charges of every cell"], "by_wavenumber_per_cm": {"0 to 100": [4.5, 0.971, 13.8, 0.44, 0.5], "100 to 200": [13.1, 0.676, 27.1, 0.48, 2.1], "200 to 300": [14.8, 0.555, 23.4, 0.45, 4.2], "300 to 400": [14.0, 0.458, 16.4, 0.46, 7.4], "400 to 500": [12.9, 0.363, 10.3, 0.47, 12.6], "500 to 600": [9.7, 0.268, 4.9, 0.38, 8.3], "600 to 700": [5.3, 0.159, 1.3, 0.23, 4.5], "700 to 800": [4.5, 0.126, 0.7, 0.2, 4.1], "800 to 900": [3.1, 0.063, 0.2, 0.09, 7.2], "900 to 1000": [7.0, 0.151, 0.7, 0.16, 23.9], "1000 to 1100": [7.3, 0.21, 0.8, 0.18, 16.4], "1100 to 1200": [3.3, 0.247, 0.3, 0.11, 7.6], "1200 to 1300": [0.3, 0.088, 0.0, 0.02, 1.1]}}, "dielectric_response": {"method": "Perturbation theory in r²SCAN+rVV10 by our DFT code, on a shifted 2×2×2 mesh, with the ions' part from the harmonic modes at Γ. One soft mode can dominate that part in a cell, so these are medians over every cell.", "known_error": "These weren't themselves checked against measurements. In 356 oxide cells both constants were a median 2% above those of a method in VASP, whose static constant erred by about 25% against measured oxides. That one was 1.6 to 1.8 times too high for five of nine films with much La or Zr, and only 0.4 to 0.6 of the four highest measured constants, those of Nb₂O₅, SrTa₂O₆, LaLuO₃ and a bismuth borate.", "electronic_dielectric_constant": 2.47, "static_dielectric_constant": 6.4, "mean_born_charges_e": {"Mg": 2.02, "O": -1.68, "Si": 3.08}}, "run_times": ["r²SCAN+rVV10 relaxation, perturbation theory with a field and Allen–Feldman sums in our DFT code, 6 runs (102 atoms): 399 to 522 s each on 16 vCPUs (AMD EPYC)."]}